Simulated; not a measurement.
{"formula": "RbTlCaBr4", "space_group": "I4mm", "property": "refractive index and optical absorption", "method": {"name": "r²SCAN+rVV10 by independent particles, moved to HSE06's gap, without excitons, local fields, phonons or spin–orbit coupling", "program": "dft", "known_error": "In our tests on 54 crystals with direct gaps over 1.2 eV, it missed the refractive index measured below the gap by 3% on average, while Abbe numbers were about a quarter too high, and absorption near the edge was often only half the measured."}, "notes": ["The onsets share the error of HSE06's gap. In our tests on ten halides of Tl or Pb, HSE06 without spin–orbit coupling missed the measured gap by 0.3 eV on average, either way.", "In our tests on five halides of Tl or Pb, HSE06's gap with the coupling was 0.4 to 1.0 eV narrower than the measured one.", "Coordinates of k are in the reciprocal axes of the conventional cell.", "The remaining notes are on the crystal's structure and ground state.", "Without spin–orbit coupling, the gap in r²SCAN+rVV10 of a halide of Tl or Pb is typically about 10% too narrow.", "With spin–orbit coupling a gap in r²SCAN+rVV10 is usually too narrow, so it needn't be nearer the real one than the gap without."], "caution": "Some of these results are doubtful; see the notes after them.", "values": {"refractive_index_at_long_wavelengths": 1.79, "electronic_permittivity": 3.2, "refractive_index_at_589_nm": 1.83, "refractive_index_at_589_nm_by_polarisation": {"across c": 1.82, "along c": 1.87}, "birefringence_at_long_wavelengths": 0.045, "birefringence_at_589_nm": 0.049, "abbe_number": 25, "onset_of_direct_absorption_at_1_per_μm_eV": 5.11, "onset_above_band_gap_eV": 0.04, "onset_of_direct_absorption_at_10_per_μm_eV": 5.25, "direct_absorption_at_589_nm_per_μm": 0, "efficiency_of_an_ideal_solar_cell_0.5_μm_thick_by_direct_absorption_percent": 0.0}, "structure": {"cell": {"a": 5.556, "c": 16.797}, "sites": [["Rb", "2a", 0, 0, 0], ["Tl", "2a", 0, 0, 0.2792], ["Ca", "2a", 0, 0, 0.6376], ["Br", "2a", 0, 0, 0.4655], ["Br", "2a", 0, 0, 0.8055], ["Br", "4b", 0, 0.5, 0.1371]], "relaxed_in": "r²SCAN+rVV10", "starting_structure": "a calculated one from the Alexandria database"}, "ground_state": {"method": "r²SCAN+rVV10", "program": "dft", "energy_above_hull_meV_per_atom": 69, "magnetic_order": "none"}, "notes_on_the_results": {"notes": ["Every transition is moved up by 0.64 eV, which makes the least direct gap 5.11 eV, as in HSE06. The band gap in HSE06 is 5.07 eV, and without phonons nothing is absorbed between the two.", "The transition across r²SCAN+rVV10's least direct gap, at the zone-boundary point k = (0.5, 0, 0.5), is allowed: its Kane energy 2|p|²/m is 1.03 eV, as a mean over polarisations (1.4 across c and 0.23 along c).", "The polarisations' onsets lie close together: their spread, from where one reaches 1 per μm to where all do, is 0.02 eV.", "Up to 12 eV, the mean ε₂, smoothed by 0.1 eV, has peaks of 3.5 at 5.5 eV, 5.0 at 6.8 eV and 4.6 at 9.7 eV.", "Spin–orbit coupling, which is left out, narrows the least direct gap by 0.50 eV, and may move the onsets by as much."]}, "run_times": {"this_property": ["HSE06 single point with band energies (7 atoms, 32 k-points, bands at 4 k-points): 15 s on 16 vCPUs (Intel Xeon).", "r²SCAN+rVV10 single point with independent-particle optics (7 atoms, 75 k-points, 80 bands, k·p interpolation between the k-points): 42 s on 4 vCPUs (Intel Xeon).", "r²SCAN+rVV10 single point with independent-particle optics (7 atoms, 75 k-points, 1 k-point for the optics, 26 empty bands): 31 s on 4 vCPUs (Intel Xeon).", "Together these used 8.9 vCPU-minutes."]}}